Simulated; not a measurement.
{"material": "Li2RhGa", "structure_type": "space group F-43m", "space_group": "F-43m (216)", "method": "Plane-wave PAW DFT, on a perfect, fully ordered crystal. r²SCAN, PBEsol and RPBE each relaxed it at 0 K within its space group, and searched its primitive cell for a lower electronic or magnetic state. Each keeps its own lattice. The main method is r²SCAN, whose lattice and moments any further method takes, with no such search. Spin–orbit coupling is left out unless it's named. The linearised Boltzmann equation was solved with harmonic phonons and their couplings from density-functional perturbation theory. It leaves out thermal expansion, anharmonicity, defects, and scattering by other electrons or by spins. A mean resistivity is that of the mean conductivity. A mean free path is the Fermi surface's ρλ over the resistivity, unless it's weighted by the current.", "lab_check": "This method missed its lab check. At room temperature the main method differed from the measured phonon-limited resistivities of 10 compounds by a factor of 1.6 on average (7 too low). Studies of one compound can differ by 70%. It differed from 16 less certain values, most of which include defects' resistance, by a factor of 1.9 on average (15 too low).", "conventional_cell_by_method": {"r²SCAN": {"a_A": 5.943}, "PBEsol": {"a_A": 5.9153}, "RPBE": {"a_A": 6.0609}}, "primitive_cell_in_r²SCAN": {"vectors_A": [[0.0, 2.9715, 2.9715], [2.9715, 0.0, 2.9715], [2.9715, 2.9715, 0.0]], "fractional_sites": [["Li", 0.0, 0.0, 0.0], ["Li", 0.25, 0.25, 0.25], ["Rh", 0.5, 0.5, 0.5], ["Ga", 0.75, 0.75, 0.75]]}, "by_method": {"r²SCAN": {"resistivity_uohm_cm": {"295 K": 8.14, "373 K": 10.6, "673 K": 19.8}, "at_295_K": {"mean_free_path_nm": 11.7, "current_weighted_mean_free_path_nm": 12.2}, "on_the_0_K_Fermi_surface": {"electron_phonon_coupling": 0.314, "transport_coupling": 0.333, "log_mean_phonon_meV": 16.7, "squared_plasma_energy_eV2": 44.6}}, "PBEsol": {"resistivity_uohm_cm": {"295 K": 7.74, "373 K": 10.1, "673 K": 18.9}, "at_295_K": {"mean_free_path_nm": 12.2, "current_weighted_mean_free_path_nm": 12.7}, "on_the_0_K_Fermi_surface": {"electron_phonon_coupling": 0.29, "transport_coupling": 0.306, "log_mean_phonon_meV": 16.7, "squared_plasma_energy_eV2": 43.1}}, "RPBE": {"resistivity_uohm_cm": {"295 K": 8.67, "373 K": 11.3, "673 K": 21.1}, "at_295_K": {"mean_free_path_nm": 11.5, "current_weighted_mean_free_path_nm": 12.0}, "on_the_0_K_Fermi_surface": {"electron_phonon_coupling": 0.296, "transport_coupling": 0.308, "log_mean_phonon_meV": 15.7, "squared_plasma_energy_eV2": 39.0}}, "r²SCAN with spin–orbit coupling": {"resistivity_uohm_cm": {"295 K": 8.33, "373 K": 10.8, "673 K": 20.3}, "at_295_K": {"mean_free_path_nm": 11.5, "current_weighted_mean_free_path_nm": 12.0}, "on_the_0_K_Fermi_surface": {"electron_phonon_coupling": 0.316, "transport_coupling": 0.336, "log_mean_phonon_meV": 16.7, "squared_plasma_energy_eV2": 44.0}}}, "mean_resistivity_at_295_K": {"range_across_methods_as_percent_of_their_mean": 11.0, "over_copper's_in_the_same_functional": {"r²SCAN": 4.91, "PBEsol": 4.77, "RPBE": 4.65, "r²SCAN with spin–orbit coupling": 5.02}}, "convergence_in_r²SCAN_at_295_K": {"meshes": {"electrons": [16, 16, 16], "phonons": [4, 4, 4], "scattering": [16, 16, 16]}, "compared_with": "only a scattering mesh of half the divisions", "largest_change_of_the_resistivity_along_an_axis_percent": -0.1}, "run_times": ["r²SCAN relaxation of the crystal, with a search for lower electronic states, in the DFT code (4 atoms): 16 s on 32 vCPUs (AMD EPYC).", "PBEsol relaxation of the crystal, with a search for lower electronic states, in the DFT code (4 atoms): 13 s on 32 vCPUs (AMD EPYC).", "RPBE relaxation of the crystal, with a search for lower electronic states, in the DFT code (4 atoms): 39 s on 32 vCPUs (Intel Xeon).", "r²SCAN phonons and phonon-limited resistivity, in the DFT code (4 atoms): 53 s on one H100.", "PBEsol phonons and phonon-limited resistivity, in the DFT code (4 atoms): 41 s on one H100.", "RPBE phonons and phonon-limited resistivity, in the DFT code, 2 runs (4 atoms): 159 to 379 s each on 32 vCPUs (AMD EPYC, Intel Xeon).", "r²SCAN with spin–orbit coupling phonons and phonon-limited resistivity, in the DFT code, 2 runs (4 atoms): 75 to 94 s each on one H100.", "r²SCAN phonons and phonon-limited resistivity, in the DFT code (4 atoms): 458 s on 32 vCPUs (Intel Xeon).", "PBEsol phonons and phonon-limited resistivity, in the DFT code (4 atoms): 124 s on 32 vCPUs (AMD EPYC)."]}